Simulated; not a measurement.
{"formula": "NiRhZn3", "space_group": "Cmcm", "property": "plasma frequency and Fermi velocity", "method": {"name": "r²SCAN", "program": "The DFT code and BoltzTraP2 26.3.1", "known_error": "In our tests on 28 metals, its plasma frequencies missed the measured ones by 13% in the median and were mostly too high, most of all in the magnets Fe and FeSn, at 1.7 and 2.6 times the measured."}, "notes": ["BoltzTraP2 interpolated the bands from 1836 irreducible k-points. The sums over the Fermi surface are at 300 K, without spin–orbit coupling. The plasma frequency is Drude's, unscreened. All electrons are taken to have one mean free path λ, which isn't calculated. Correlations that make electrons heavier are left out."], "values": {"plasma_frequency_eV": 4.53, "rms_fermi_velocity_1e5_m_per_s": 5.77, "resistivity_times_mean_free_path_1e-16_ohm_m2": 16.4, "lowest_plasma_frequency_eV": 4.3, "highest_plasma_frequency_eV": 4.83, "resistivity_times_mean_free_path_along_best_axis_1e-16_ohm_m2": 14.0, "resistivity_times_mean_free_path_along_worst_axis_1e-16_ohm_m2": 19.7}, "structure": {"cell": {"a": 4.123, "b": 15.041, "c": 4.123}, "sites": [["Ni", "4c", 0, 0.151, 0.25], ["Rh", "4c", 0, 0.3491, 0.25], ["Zn", "4c", 0, 0.5533, 0.25], ["Zn", "4c", 0, 0.7498, 0.25], ["Zn", "4c", 0, 0.9449, 0.25]], "relaxed_in": "r²SCAN", "starting_structure": "a calculated one from the Alexandria database"}, "ground_state": {"method": "r²SCAN", "program": "dft", "energy_above_hull_meV_per_atom": 50, "magnetic_order": "none"}, "notes_on_the_results": {"notes": ["The plasma frequency is 4.83 eV along c, 4.43 along b and 4.30 along a, with a root mean square of 4.53. On their own k-mesh, these sums have 0.30 states per eV and atom at the Fermi level.", "The resistivity times λ is 14.0 × 10⁻¹⁶ Ω m² along c, 16.4 along a and 19.7 along b, with a harmonic mean of 16.4."]}, "run_times": {"this_property": ["r²SCAN single point with band energies (10 atoms, 336 k-points, bands at 112 k-points): 26 s on 4 vCPUs (AMD EPYC).", "r²SCAN single point with band energies, 7 runs (10 atoms, 336 k-points): from 12 s (bands at 290 k-points) to 20 s (bands at 918 k-points) on 16 vCPUs (AMD EPYC), summing to 1.8 min.", "BoltzTraP2, band interpolation and Boltzmann transport, 4 runs (10 atoms, 6 bands): from 9 s (290 irreducible k-points) to 26 s (1,836 irreducible k-points) on 4 vCPUs (AMD EPYC), summing to 58 s.", "Together these used 34 vCPU-minutes."]}}